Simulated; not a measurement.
{"material": "amorphous Ge₂₅As₁₇Se₄₄Te₁₄", "nominal_atomic_percent": {"As": 17.0, "Ge": 25.0, "Se": 44.0, "Te": 14.0}, "how_its_cells_were_made": "A learned potential (a NEP) cooled 6 melts of about 100 atoms (starting temperature 1200 K) at 0.7 K/ps, under 0.3 GPa, and another, PET-MAD, annealed them. VASP, in r²SCAN+rVV10 without spin, then relaxed each glass's atoms and volume at 0 K. The melts were cooled under a load, which was chosen to bring six trial glasses near their measured densities. So fast a quench leaves more disorder than a real glass has, and the composition may really crystallise or unmix.", "cell": "Number 2 of 6. One cell's values scatter about the glass's.", "atoms_in_the_cell": {"As": 18, "Ge": 26, "Se": 45, "Te": 14}, "structure": {"method": "A learned potential's quench, last relaxed in r²SCAN+rVV10 by our DFT code.", "cubic_cell_side_angstrom": 14.71, "positions_angstrom": {"As": [[14.4, 4.25, 1.8], [6.55, 9.49, 14.29], [10.43, 13.21, 11.79], [9.11, 6.39, 10.56], [10.46, 13.3, 1.58], [12.64, 10.72, 1.29], [0.89, 6.94, 0.05], [5.77, 0.22, 14.06], [8.43, 6.95, 12.93], [1.97, 11.13, 0.16], [13.52, 14.62, 6.65], [8.51, 3.53, 4.45], [9.26, 1.49, 13.68], [10.4, 13.1, 8.55], [13.19, 8.55, 2.36], [1.54, 5.19, 11.08], [2.3, 13.79, 14.43], [7.11, 12.81, 14.22]], "Ge": [[11.54, 10.18, 12.34], [2.83, 7.89, 13.58], [0.96, 4.83, 13.5], [10.1, 7.82, 4.61], [9.27, 0.57, 2.59], [3.84, 6.88, 6.8], [6.95, 9.57, 7.08], [7.11, 12.47, 1.95], [0.06, 6.31, 7.31], [2.97, 5.16, 3.75], [14.18, 8.36, 13.38], [2.74, 13.55, 6.53], [14.36, 10.65, 14.24], [14.61, 1.06, 10.03], [8.18, 0.8, 9.69], [14.14, 3.94, 7.93], [6.49, 6.91, 4.31], [2.64, 1.11, 12.78], [8.02, 12.68, 7.89], [1.53, 2.64, 1.57], [5.28, 12.3, 5.04], [12.48, 7.77, 9.97], [12.72, 4.76, 4.77], [1.89, 1.67, 8.88], [8.38, 4.17, 11.39], [7.44, 6.19, 6.53]], "Se": [[9.17, 11.53, 2.66], [2.84, 3.79, 14.63], [13.08, 2.92, 3.3], [3.5, 6.52, 11.73], [7.03, 4.97, 13.15], [13.59, 13.92, 8.96], [5.35, 11.39, 13.47], [4.11, 14.47, 1.07], [3.85, 4.69, 6.05], [1.04, 2.53, 6.84], [5.28, 11.25, 2.89], [2.67, 2.7, 3.62], [2.5, 10.09, 12.69], [11.81, 8.23, 13.71], [8.13, 13.95, 11.51], [14.7, 6.12, 4.92], [3.19, 14.44, 8.68], [7.41, 10.76, 9.15], [11.41, 5.82, 10.82], [4.34, 14.48, 4.98], [13.63, 3.79, 14.23], [14.59, 8.07, 11.02], [1.93, 7.64, 7.99], [6.68, 14.6, 8.1], [13.54, 3.22, 10.12], [8.16, 8.25, 3.25], [6.85, 8.56, 12.11], [12.03, 3.87, 6.85], [0.34, 0.23, 12.12], [12.99, 7.85, 7.66], [7.62, 11.97, 5.62], [10.96, 9.57, 10.1], [6.98, 2.8, 10.07], [4.6, 14.35, 12.03], [10.38, 0.8, 8.88], [14.16, 11.85, 2.8], [0.52, 13.09, 5.78], [9.69, 11.36, 13.2], [6.92, 0.05, 2.62], [13.42, 11.68, 12.28], [8.2, 4.0, 6.83], [3.7, 11.33, 6.53], [10.86, 5.76, 3.67], [10.28, 3.0, 12.12], [9.25, 7.77, 6.88]], "Te": [[5.9, 6.99, 8.49], [0.92, 9.27, 2.81], [11.95, 9.6, 4.51], [6.04, 2.77, 3.94], [9.73, 1.26, 5.06], [4.64, 8.07, 0.73], [4.41, 8.42, 4.79], [0.56, 0.2, 1.34], [9.72, 2.75, 1.24], [11.39, 13.09, 6.06], [12.47, 13.99, 3.09], [3.23, 3.16, 10.59], [5.71, 5.09, 2.54], [11.52, 0.2, 13.51]]}}, "density": {"method": "The volume that VASP's r²SCAN+rVV10 gave after the learned potential's quench.", "known_error": "It was about 4% under the measured density in 32 chalcogenide glasses and films.", "g_per_cm3": 4.47}, "thermal_conductivity": {"method": "Calculated by the harmonic theory of Allen and Feldman, in r²SCAN+rVV10 without spin, by our plane-wave PAW DFT code. That relaxed the cell's atoms again at its volume, to 0.003 eV/Å, and found its force constants by perturbation theory, at 300 eV and Γ. They were interpolated to 4×4×4 wavevectors, with the long-ranged forces of the Born charges. A mode's diffusivity sums its couplings to the others by the heat flux, and we gave that sum's delta function a Gaussian's standard deviation of 0.37 meV, which is four spacings of the lower half of the modes. The modes have Bose–Einstein statistics, and the structure is frozen at every temperature. Anharmonicity, the long free paths of sound waves, any electrons' heat and a film's interfaces are left out.", "known_error": "It usually reads low, and it failed its check on changes. For about 35 chalcogenide glasses and films at room temperature, it gave a median of about 0.75 of the measured value, and 0.6 to 1.15 for eight in ten. Most bulk selenides read about 0.7, as did Ge₂Sb₂Te₅, the best-measured film, while one laboratory's films and two Te-rich glasses mostly read high. It followed the changes among bulk Ge–Ga–Se glasses, but among like tellurides it did worse than assuming none. Other temperatures are unchecked, and many such glasses soften or crystallise below 600 K.", "at_300_k_w_per_m_k": 0.146, "along_x_y_and_z_at_300_k_w_per_m_k": [0.155, 0.155, 0.128], "by_temperature_w_per_m_k": {"100 K": 0.132, "150 K": 0.14, "200 K": 0.143, "250 K": 0.145, "300 K": 0.146, "400 K": 0.147, "500 K": 0.147, "600 K": 0.148}}, "dielectric_response": {"method": "Perturbation theory in r²SCAN+rVV10 by our DFT code, on one shifted k-point, with the ions' part from the harmonic modes at Γ. One soft mode can dominate that part in a cell.", "known_error": "These weren't checked against measurements, and defect levels in a quenched cell's gap can inflate them. In 99 chalcogenide cells the electronic constant was a median 6% above that of a method in VASP, and the static one 9%. In this cell, the program warned that the k-points may be too few for this response.", "electronic_dielectric_constant": 9.21, "static_dielectric_constant": 13.9, "mean_born_charges_e": {"As": 0.85, "Ge": 2.26, "Se": -1.35, "Te": -0.96}}, "run_times": ["r²SCAN+rVV10 relaxation, perturbation theory with a field and Allen–Feldman sums in our DFT code (103 atoms): 2,803 s on 16 vCPUs (AMD EPYC)."]}